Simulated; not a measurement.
{"formula": "TlIn2NpCl6", "space_group": "C2/m", "property": "effective masses", "method": {"name": "r²SCAN+rVV10 without spin–orbit coupling or phonons, as the bare bands' conductivity masses, averaged over each edge's carriers at 300 K", "program": "The DFT code and BoltzTraP2 26.3.1"}, "notes": ["A carrier's mass is the harmonic mean over directions.", "The distance to the next band is the least at one k-point, among the states within 0.1 eV of the edge.", "The moments are held in their order, which a real crystal may have lost at 300 K. Another order, even of nearly the same energy, can halve or double a heavy mass.", "Values are capped at 50 mₑ. A heavier mass is only rough, and the interpolation's noise can make it far too light.", "In reality an actinide's 5f bands are much changed by spin–orbit coupling and by correlation, which are left out, so the figures for any edge that is made of them are only a rough guide.", "The remaining notes are on the crystal's structure and ground state.", "A partly filled 5f shell has several states in r²SCAN, and a calculation can end in one that is up to 0.1 eV per atom above the lowest, with another gap and another ranking of the magnetic orders.", "The ground state's moments on neptunium are the spins alone, without the orbital moments that spin–orbit coupling brings. The real moments on neptunium, and their order, may be quite different, or they may vanish.", "r²SCAN puts the filled 5f levels of neptunium too high and the empty ones too low, so the real gap may be much wider than r²SCAN's, as it was by 1.5 to 2 eV in our tests of three dioxides.", "With spin–orbit coupling a gap in r²SCAN+rVV10 is usually too narrow, so it needn't be nearer the real one than the gap without.", "r²SCAN+rVV10 can choose the wrong magnetic order, or give one to a crystal that really has none."], "caution": "Some of these results are doubtful; see the notes after them.", "values": {"electron_mass_mₑ": 1.5, "electron_masses_by_direction_mₑ": {"at 6° from a": 0.84, "along b": 1.4, "at 6° from the normal to the ab plane": 5.6}, "electron_density_of_states_mass_mₑ": 2.0, "effective_density_of_conduction_states_at_300_K_per_cm3": 6.9e+19, "distance_to_the_next_conduction_band_of_its_spin_eV": 0.01, "hole_mass_mₑ": "over 50", "hole_masses_by_direction_mₑ": {"at 2° from a": "over 50", "along b": "over 50", "at 2° from the normal to the ab plane": "over 50"}, "hole_density_of_states_mass_mₑ": 21, "effective_density_of_valence_states_at_300_K_per_cm3": 2.4e+21, "distance_to_the_next_valence_band_of_its_spin_eV": 0.15}, "structure": {"cell": {"a": 12.778, "b": 7.359, "c": 8.095, "beta": 119.65}, "sites": [["Tl", "2a", 0, 0, 0], ["In", "4i", 0.2378, 0, 0.7081], ["Np", "2d", 0, 0.5, 0.5], ["Cl", "4i", 0.2848, 0, 0.1716], ["Cl", "8j", 0.0916, 0.2494, 0.3558]], "relaxed_in": "r²SCAN+rVV10", "starting_structure": "a calculated one from the Alexandria database"}, "ground_state": {"method": "r²SCAN+rVV10", "program": "dft", "energy_above_hull_meV_per_atom": 94, "magnetic_order": "antiferromagnetic"}, "notes_on_the_results": {"notes": ["Holes: 210 mₑ at 2° from a, 230 along b and 7400 at 2° from the normal to the ab plane, with a harmonic mean of 330. Their density-of-states mass, with all bands and valleys, is 20.8 mₑ. At the edge's own wavevector, the next band of its spin lies 0.15 eV lower. Among the states within 0.1 eV of the edge, that vertical distance is no smaller.", "The gap of these bands, 1.66 eV, is well under HSE06's, 2.88, so their edges may be other states than the real ones, or have other shapes.", "The magnetic cell is twice as large as the crystal's primitive cell. That folds the bands, so the next band can be the same one, brought from another wavevector.", "The remaining notes are on the crystal's structure and ground state.", "Against the structure on which the magnetic orders were first compared, the lowest one's relaxation strains the crystal by up to 2.6% and shifts atoms by up to 0.09 Å."], "on_the_method": {"known_error": "We have no test on magnets or on bands as narrow as its holes', whose masses depend strongly on the functional, and whose real carriers often hop as small polarons."}}, "run_times": {"this_property": ["r²SCAN+rVV10 single point with band energies, 7 runs (20 atoms, 60 k-points, spin-polarised): from 2.2 min (bands at 31 k-points) to 7.3 min (bands at 320 k-points) on 16 vCPUs (Intel Xeon), summing to 34 min.", "BoltzTraP2, band interpolation and Boltzmann transport (20 atoms, 20 bands, 368 irreducible k-points): 27 s on 4 vCPUs (AMD EPYC).", "Together these used 9.0 vCPU-hours."]}}